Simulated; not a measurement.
{"formula": "RaMn2O3", "space_group": "Immm", "property": "band gap", "method": {"name": "HSE06, without phonons or spin–orbit coupling, but for the values that name the coupling", "program": "dft", "known_error": "In our tests on eight chalcogenides of divalent manganese, HSE06 missed the measured gap by 0.3 eV on average, and was about 1 eV too narrow in the one oxide."}, "notes": ["Whether the gap is direct is judged in the zone of the magnetic cell, which is twice as large as the crystal's primitive cell and folds its bands.", "Excitations within a partly filled d shell can absorb light far below this gap.", "That is with the moments along c, and is only an estimate, since a magnet's band edges may be other states in the two methods.", "The remaining notes are on the crystal's structure and ground state.", "Nearly all the compounds of Ra from which the hull is built are copies of like elements' compounds, so a missing competing phase is likelier than usual.", "r²SCAN+U can choose the wrong magnetic order, or give one to a crystal that really has none."], "caution": "The crystal's structure or ground state is in some doubt; see the notes after the results.", "structure": {"cell": {"a": 4.393, "b": 3.683, "c": 10.979}, "sites": [["Ra", "2a", 0, 0, 0], ["Mn", "4i", 0, 0, 0.3111], ["O", "2c", 0.5, 0.5, 0], ["O", "4j", 0.5, 0, 0.2876]], "relaxed_in": "r²SCAN+U (U = 1.7 eV on Mn)", "starting_structure": "a guess, made by putting other elements into another crystal's structure, with its cell estimated from like compounds, by learned potentials and a fit to DFT's volumes"}, "values": {"band_gap_eV": 2.52, "gap_type": "indirect", "least_direct_gap_eV": 2.8, "band_gap_with_spin_orbit_eV": 2.53, "sizes_of_the_largest_moments_within_atomic_spheres_μB": {"Mn": 4.07}}, "ground_state": {"method": "r²SCAN+U", "program": "dft", "energy_above_hull_meV_per_atom": 0, "band_gap_eV": 1.76, "band_gap_with_spin_orbit_eV": 1.77, "magnetic_order": "antiferromagnetic"}, "notes_on_the_results": {"notes": ["The gap with spin–orbit coupling is HSE06's, plus the 0.01 eV that the coupling adds to the gap in r²SCAN+U on this structure.", "The remaining notes are on the crystal's structure and ground state.", "In its magnetic order, a distortion strains the crystal by up to 0.3%, which is averaged out in the structure that is given."]}, "run_times": {"this_property": ["HSE06 single point with band energies (12 atoms, 36 k-points, bands at 4 k-points, spin-polarised): 24 s on 16 vCPUs (AMD EPYC)."]}}